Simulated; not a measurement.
{"formula": "Zr5Al3C", "space_group": "P6_3/mcm", "property": "surface energy and work function", "of": {"face": "(1 0 -1 1)", "terminations": ["ZrAl, with ZrAl at 0.40 Å and ZrAl at 0.81 Å beneath it as cut", "Zr, with C at 0.12 Å beneath it as cut"]}, "method": {"name": "r²SCAN on a slab", "program": "dft", "known_error": "In our r²SCAN tests, work functions were 0.2 eV too low on average and up to 0.7 (37 faces of 16 crystals), and five elements' mean surface energies within 21% of measurement; compounds' are untested."}, "notes": ["The surface stress is rough: in our test on one face of a metal, it went from 0.8 to 1.9 N/m with the mesh and the thickness.", "The cut breaks 23.7 Zr–Zr (2.82 to 3.61 Å), 22.4 Zr–Al (2.89 to 3.19 Å), 3.9 Al–Al (3.27 Å) and 3.9 Zr–C (2.33 Å) bonds per nm², for the two new faces together.", "The slab's two sides differ, so its energy and stress are their means, and any pair of numbers is in the order of the terminations.", "The slab is bare and stoichiometric. A learned potential (PET-OMat) chose its cut and starting positions, from which r²SCAN relaxed it, with its middle held. A reconstruction may have been missed, and no other thickness was tried."], "structure": {"cell": {"a": 8.306, "c": 5.646}, "sites": [["Zr", "4d", "1/3", "2/3", 0], ["Zr", "6g", 0.2232, 0, 0.25], ["Al", "6g", 0.5989, 0, 0.25], ["C", "2b", 0, 0, 0]], "relaxed_in": "r²SCAN", "starting_structure": "a calculated one from the Materials Project", "slab": {"atoms": 54, "thickness_A": 13.3, "surface_cell": {"a": 8.31, "b": 10.04, "gamma": 65.6}}}, "values": {"mean_surface_energy_J_per_m2": 1.96, "work_function_eV": [3.67, 3.32], "mean_tensile_surface_stress_averaged_over_directions_N_per_m": 1.0, "outer_atoms_move_out_from_slab_middle_A": [{"Al": -0.31, "Zr": -0.05}, {"Zr": -0.3}]}, "ground_state": {"method": "r²SCAN", "program": "dft", "energy_above_hull_meV_per_atom": 61, "magnetic_order": "none"}, "notes_on_the_results": {"notes": ["Another cut of this face gives 1.98 J/m², as the mean of its two sides.", "Another cut of this face gives 2.0 J/m²."]}, "run_times": {"this_property": ["The learned potential PET-OMat, first guess at the structure, which DFT may not use (18 atoms): 10 s on 4 vCPUs (AMD EPYC).", "The learned potential PET-OMat, screening and relaxations of candidate slabs, 3 runs (at most 112 atoms): from 82 s (1 face) to 4.0 min (12 faces) on 16 vCPUs (AMD EPYC), summing to 8.4 min.", "r²SCAN relaxation in a fixed cell, 7 runs (cell with vacuum): from 62 s (36 atoms, 35 k-points, 3 steps) to 2.3 h (108 atoms, 12 k-points, 9 steps) on 16 vCPUs, summing to 4.2 h.", "r²SCAN single point, 12 runs: from 8 s (18 atoms, 588 k-points) to 22 min (108 atoms, 21 k-points, cell with vacuum) on 16 vCPUs, summing to 40 min.", "r²SCAN single point (108 atoms, 24 k-points, cell with vacuum): 7.8 min on 32 vCPUs (AMD EPYC).", "Together these used 84 vCPU-hours.", "These runs were for 7 cuts of its faces together."]}}